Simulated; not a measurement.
{"formula": "La3Si2", "space_group": "P4/mbm", "property": "relaxed structure and ground state", "method": {"name": "B3LYP", "program": "dft", "in_general": "The crystal is relaxed with density functional theory in a plane-wave PAW code, using B3LYP, a hybrid functional that was fitted to molecules, with a fifth of exact exchange, with spin. DFT starts from a learned potential's guess (PET-MAD or PET-OMat) where that lies near the starting structure, and from the starting structure too where the guess goes far. A few collinear magnetic orders are tried wherever a moment survives, and the relaxation keeps the starting symmetry unless such an order lowers it. All this is at 0 K, for perfectly ordered crystals, without zero-point energy, spin–orbit coupling, a Hubbard U or long-range dispersion forces. Here r²SCAN relaxes each crystal first and searches its magnetic orders. B3LYP then relaxes it again on a coarser k-mesh, and its energy is corrected to the usual mesh by the change that r²SCAN shows between the two. In HSE06, where we tested it, that leaves an error of about 2 meV per atom in an insulator, and up to 20 in a metal. Where both functionals give a crystal no moments and a gap of over 0.15 eV, and r²SCAN shows that the coarser mesh displaces its structure, that is corrected in the same way."}, "notes": ["B3LYP began from r²SCAN's result, and ran on a coarser k-mesh. Its energy is corrected to the usual mesh by the change that r²SCAN shows between the two, which in a metal leaves it uncertain by 5 to 20 meV per atom."], "structure": {"cell": {"a": 8.03, "c": 4.562}, "sites": [["La", "2a", 0, 0, 0], ["La", "4h", 0.1761, 0.6761, 0.5], ["Si", "4g", 0.3922, 0.8922, 0]], "relaxed_in": "B3LYP", "starting_structure": "a calculated one from the Materials Project", "before_relaxation": {"space_group": "P4/mbm", "cell": {"a": 7.956, "c": 4.459}, "sites": [["La", "2a", 0, 0, 0], ["La", "4h", 0.1759, 0.6759, 0.5], ["Si", "4g", 0.391, 0.891, 0]]}}, "values": {"volume_Å3_per_atom": 29.41, "density_g_per_cm3": 5.34, "formation_energy_eV_per_atom": -0.639, "band_gap_eV": 0.0, "magnetic_order": "none"}, "notes_on_the_results": {"notes": ["Relaxed La₃Si₂: space group P4/mbm, 10 atoms in the primitive cell, 29.41 Å³ per atom, 5.34 g/cm³", "Neighbours: La1 has 4 Si at 3.27 Å and 8 La at 3.74 Å. La2 has 6 Si (4 at 3.27 and 2 at 3.35 Å) and 5 La (4 at 3.74 and 1 at 4.00 Å). Si has 1 Si at 2.45 Å and 8 La (6 at 3.27 and 2 at 3.35 Å).", "Formation energy: −0.639 eV per atom, from double hcp La (space group P6_3/mmc) and Si (space group Fd-3m).", "Magnetism: no moments. r²SCAN gives moments, which didn't survive in B3LYP. Weak ones can be lost as a run starts, so that isn't certain.", "r²SCAN had relaxed the crystal to 28.28 Å³ per atom.", "Band gap (B3LYP): none, so it is a metal."]}, "run_times": {"this_calculation": ["r²SCAN single point, 9 runs (10 atoms): from 6 s (54 k-points) to 49 s (128 k-points, spin-polarised, light settings) on 4 vCPUs, summing to 2.7 min.", "r²SCAN single point, 6 runs (spin-polarised): from 12 s (20 atoms, 64 k-points, light settings) to 29 s (10 atoms, 128 k-points, light settings) on 16 vCPUs, summing to 2.1 min.", "r²SCAN relaxation, 3 runs (10 atoms): from 9 s (160 k-points, 4 steps) to 19 s (160 k-points, spin-polarised, 5 steps) on 16 vCPUs, summing to 40 s.", "B3LYP single point, 3 runs (10 atoms, 54 k-points): from 89 s to 6.1 min (spin-polarised) on 16 vCPUs (AMD EPYC), summing to 10 min.", "B3LYP relaxation (10 atoms, 54 k-points, 5 steps): 3.3 min on 16 vCPUs (AMD EPYC).", "Together these used 4.5 vCPU-hours."]}}